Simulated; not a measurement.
{"formula": "Ba2Pd4ZnGe3", "space_group": "P-4m2", "property": "electric field gradients and quadrupole couplings", "method": {"name": "r²SCAN", "program": "our DFT code", "known_error": "In our tests on 74 crystals, 83 quadrupole couplings of various elements lay typically 10% from the measured ones, and within 25% four times in five, though small ones can be far off."}, "notes": ["The gradients are for atoms at rest. Vzz is the tensor's principal value of largest size. A coupling is the size of eQVzz/h, for the isotope's tabulated quadrupole moment Q (Stone, IAEA, INDC(NDS)-0833, 2021). A site's number counts its element's sites in the structure's order."], "caution": "Some of these results are doubtful; see the notes after them.", "structure": {"cell": {"a": 4.517, "c": 10.293}, "sites": [["Ba", "2g", 0, 0.5, 0.2525], ["Pd", "1a", 0, 0, 0], ["Pd", "1b", 0.5, 0.5, 0], ["Pd", "2g", 0, 0.5, 0.6242], ["Zn", "1c", 0.5, 0.5, 0.5], ["Ge", "1d", 0, 0, 0.5], ["Ge", "2g", 0, 0.5, 0.8831]], "relaxed_in": "r²SCAN", "starting_structure": "a calculated one from the Alexandria database"}, "values": {"sites": {"Ba": {"Vzz_1e21_V_per_m2": 3.36, "asymmetry": 0.51, "isotope": "137Ba", "quadrupole_coupling_size_MHz": 19.2, "highest_NQR_line_MHz": 9.98}, "Pd1": {"Vzz_1e21_V_per_m2": 6.12, "asymmetry": 0.0, "isotope": "105Pd", "quadrupole_coupling_size_MHz": 97.7, "highest_NQR_line_MHz": 29.3}, "Pd2": {"Vzz_1e21_V_per_m2": 6.12, "asymmetry": 0.0, "isotope": "105Pd", "quadrupole_coupling_size_MHz": 97.7, "highest_NQR_line_MHz": 29.3}, "Pd3": {"Vzz_1e21_V_per_m2": 7.55, "asymmetry": 0.08, "isotope": "105Pd", "quadrupole_coupling_size_MHz": 120, "highest_NQR_line_MHz": 36.1}, "Zn": {"Vzz_1e21_V_per_m2": 4.0, "asymmetry": 0.0, "Vzz_axis": "along c", "isotope": "67Zn", "quadrupole_coupling_size_MHz": 11.8, "highest_NQR_line_MHz": 3.54}, "Ge1": {"Vzz_1e21_V_per_m2": -6.96, "asymmetry": 0.0, "isotope": "73Ge", "quadrupole_coupling_size_MHz": 33.0, "highest_NQR_line_MHz": 5.5}, "Ge2": {"Vzz_1e21_V_per_m2": 0.42, "asymmetry": 0.13, "isotope": "73Ge", "quadrupole_coupling_size_MHz": 2.01, "highest_NQR_line_MHz": 0.335}}}, "ground_state": {"method": "r²SCAN", "program": "our DFT code", "energy_above_hull_meV_per_atom": 64, "magnetic_order": "none"}, "notes_on_the_results": {"notes": ["The gradient at Pd1, Pd2 and Pd3 is what is left of large parts that cancel. In our repeats of gradients over 0.3 × 10²¹ V/m² that passed our other checks, our DFT code's and VASP's sizes differed by over a quarter at 3 of 36 sites of Pd and 12 of 55 of Pt.", "At Ba, Pd1, Pd2, Pd3, Ge1 and Ge2, a coarser mesh of k-points may change the gradient by up to a quarter, or by 0.04 × 10²¹ V/m² where it is small."]}, "run_times": {"this_property": ["Our DFT code, r²SCAN single point with electric field gradients, 2 runs (10 atoms): 24 s (968 k-points) and 28 s (1,960 k-points) on 16 vCPUs (AMD EPYC)."]}}